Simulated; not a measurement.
{"formula": "LaAuBi", "space_group": "C2/m", "property": "Mössbauer parameters", "of": {"nucleus": "197Au"}, "method": {"name": "r²SCAN+rVV10", "program": "dft", "known_error": "Those of linear gold(I) were 11 to 38% too small, and those of square-planar gold(III) up to 1.9 mm/s off, most of all where the measured one is near zero."}, "notes": ["Spin–orbit coupling is left out, which can move the gradients at and beside Au and Bi. In our tests it moved some heavy elements' by next to nothing, and Bi's in Bi₂Se₃ by over half.", "The line was fitted to shifts from −1.47 to +2.45 mm/s, so one outside that range may be further off."], "caution": "The crystal's structure or ground state is in some doubt; see the notes after the results.", "values": {"sites": {"Au": {"isomer_shift_mm_per_s": null, "quadrupole_splitting_mm_per_s": 2.11, "Vzz_1e21_V_per_m2": 19.7, "asymmetry": 0.23, "Vzz_axis": "at 84° to its shortest bond (to Au)"}}}, "structure": {"cell": {"a": 12.055, "b": 4.541, "c": 7.638, "beta": 127.62}, "sites": [["La", "4i", 0.0449, 0, 0.2873], ["Au", "4i", 0.362, 0, 0.9152], ["Bi", "4i", 0.3206, 0, 0.2846]], "relaxed_in": "r²SCAN+rVV10", "starting_structure": "a calculated one from the Alexandria database"}, "ground_state": {"method": "r²SCAN+rVV10", "program": "dft", "energy_above_hull_meV_per_atom": 109, "magnetic_order": "none"}, "notes_on_the_results": {"notes": ["The parameters are for atoms at rest. Velocities are for the γ ray of 77.3 keV. The splitting has the sign of eQVzz, for the ground level's tabulated quadrupole moment Q of +547 mb (Stone, IAEA, INDC(NDS)-0833, 2021).", "At Au the isomer shift comes out as +3.50 mm/s.", "By Löwdin's projections in the DFT code, Au's d orbitals hold 9.65 electrons, and dxy + dx²−y² − (dxz + dyz)/2 − dz² is −0.03, with z along the axis of Vzz. These counts move charge from anions to cations, so they compare only between sites with like neighbours, and to about 0.03 electron. A positive imbalance makes Vzz more positive, but uneven p orbitals, which aren't counted, often outweigh it.", "The isomer shift is against a source in Pt, from the density at the nucleus by a straight line that is fitted to the measured shifts of 12 sites. It misses those by nearly a fifth of their range, so the shift isn't given as a value.", "The remaining notes are on the crystal's structure and ground state.", "Another structure of this formula, one built by analogy with a form of LaAuSb, in space group P6_3/mmc, lies 78 meV per atom below the crystal."]}, "run_times": {"this_property": ["r²SCAN+rVV10 single point with electric field gradients (6 atoms, 2,376 k-points): 59 s on 16 vCPUs (Intel Xeon).", "r²SCAN+rVV10 single point with electric field gradients on a coarser k-mesh as a check (6 atoms, 1,176 k-points): 2.2 min on 4 vCPUs (Intel Xeon).", "r²SCAN+rVV10 single point (6 atoms, 576 k-points): 17 s on 16 vCPUs (Intel Xeon).", "Together these used 29 vCPU-minutes."]}}